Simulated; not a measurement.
{"formula": "Zn(H2PO4)2·2H2O", "space_group": "P2_1/c", "property": "spin–orbit splittings at the band edges", "method": {"name": "r²SCAN with spin–orbit coupling", "program": "dft", "known_error": "In our tests on 11 semiconductors with no atom heavier than tellurium, r²SCAN's split-off energies were typically 5% under the measured ones (in Carrier and Wei, arXiv:cond-mat/0403409), while its gaps are usually too narrow, and its spin splittings have had only one test against measurement (Sakano et al., arXiv:1205.3005)."}, "notes": ["The bands, and so the gap, were made self-consistent with spin–orbit coupling, with no atom moved.", "The crystal has an inversion, which with time reversal keeps every level twofold, so no band's spins are split.", "Coordinates of k are in the reciprocal axes of the conventional cell.", "The remaining notes are on the crystal's structure and ground state.", "The gap in r²SCAN+rVV10 is typically 20 to 30% too narrow, by our tests."], "caution": "The crystal's structure or ground state is in some doubt; see the notes after the results.", "structure": {"cell": {"a": 5.217, "b": 9.894, "c": 8.601, "beta": 124.42}, "sites": [["Zn", "2a", 0, 0, 0], ["H", "4e", 0.1207, 0.222, 0.5105], ["H", "4e", 0.4063, 0.576, 0.3351], ["H", "4e", 0.4186, 0.0481, 0.7295], ["H", "4e", 0.4605, 0.6103, 0.0996], ["P", "4e", 0.0978, 0.7157, 0.838], ["O", "4e", 0.0159, 0.1678, 0.8581], ["O", "4e", 0.1348, 0.6323, 0.3631], ["O", "4e", 0.1405, 0.1668, 0.6161], ["O", "4e", 0.4145, 0.6426, 0.9764], ["O", "4e", 0.4685, 0.0363, 0.2083]], "relaxed_in": "r²SCAN+rVV10", "starting_structure": "a calculated one from the Materials Project"}, "values": {"r²SCAN_gap_without_the_coupling_eV": 5.71, "r²SCAN_gap_with_the_coupling_eV": 5.7, "valence_top_at": "zone-boundary point k = (0, 0.5, 0.5)", "conduction_bottom_at": "Γ", "valence_spin_splitting_meV": 0, "valence_spin_splitting_coefficient_α_eV_Å": 0, "conduction_spin_splitting_meV": 0, "conduction_spin_splitting_coefficient_α_eV_Å": 0}, "ground_state": {"method": "r²SCAN+rVV10", "program": "dft", "energy_above_hull_meV_per_atom": 0, "magnetic_order": "none"}, "notes_on_the_results": {"notes": ["Without the coupling, neither edge is a threefold level that lies clear of the other bands, so no split-off energy is given.", "The remaining notes are on the crystal's structure and ground state.", "Learned potentials relaxed some other structures of this formula and put them higher, and DFT didn't calculate them, so one may still be lower."]}, "run_times": {"this_property": ["r²SCAN single point, 2 runs (42 atoms): 8 s (36 k-points) and 12 s (108 k-points) on 16 vCPUs (AMD EPYC).", "r²SCAN single point with band energies, 2 runs (42 atoms, 36 k-points): 9 s (bands at 10 k-points) and 19 s (bands at 77 k-points) on 16 vCPUs (AMD EPYC).", "r²SCAN+SOC single point with band energies (42 atoms, 36 k-points, with a search for the band edges over many further k-points): 26 s on 16 vCPUs (AMD EPYC).", "Together these used 20 vCPU-minutes."]}}